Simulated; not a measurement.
{"formula": "Cs3Rb3Zn2O5", "space_group": "Cm", "property": "spin–orbit splittings at the band edges", "method": {"name": "r²SCAN with spin–orbit coupling", "program": "dft", "known_error": "In our tests on 11 semiconductors with no atom heavier than tellurium, r²SCAN's split-off energies were typically 5% under the measured ones (in Carrier and Wei, arXiv:cond-mat/0403409), while its gaps are usually too narrow, and its spin splittings have had only one test against measurement (Sakano et al., arXiv:1205.3005)."}, "notes": ["The bands, and so the gap, were made self-consistent with spin–orbit coupling, with no atom moved.", "Coordinates of k are in the reciprocal axes of the conventional cell.", "The remaining notes are on the crystal's structure and ground state.", "The gap of an oxide of Zn, Cd, In or tetravalent Sn in r²SCAN is often half the real one."], "structure": {"cell": {"a": 7.216, "b": 12.195, "c": 7.072, "beta": 94.92}, "sites": [["Cs", "2a", 0, 0, 0], ["Cs", "4b", 0.1504, 0.2595, 0.3262], ["Rb", "2a", 0.3002, 0, 0.6498], ["Rb", "4b", 0.1483, 0.2824, 0.8196], ["Zn", "2a", 0.448, 0, 0.1457], ["Zn", "2a", 0.8332, 0, 0.5257], ["O", "2a", 0.5907, 0, 0.3888], ["O", "4b", 0.3615, 0.1321, 0.0321], ["O", "4b", 0.4458, 0.3676, 0.6073]], "relaxed_in": "r²SCAN", "starting_structure": "a calculated one from the Open Quantum Materials Database"}, "values": {"r²SCAN_gap_without_the_coupling_eV": 2.05, "r²SCAN_gap_with_the_coupling_eV": 2.05, "valence_top_at": "zone-boundary point k = (0, 1, 0)", "conduction_bottom_at": "Γ", "valence_spin_splitting_meV": 0, "valence_spin_splitting_coefficient_α_eV_Å": "under 0.05", "conduction_spin_splitting_meV": 0, "conduction_spin_splitting_coefficient_α_eV_Å": "under 0.05"}, "ground_state": {"method": "r²SCAN", "program": "dft", "energy_above_hull_meV_per_atom": 14, "magnetic_order": "none"}, "notes_on_the_results": {"notes": ["Without the coupling, the valence edge at the zone-boundary point k = (0, 1, 0) has three levels within 236 meV. With it, the second pair of levels there lies 149 meV lower than the first, and the third 237 meV lower. The closest fit to one threefold level has a split-off energy of 19 meV. That doesn't count as a value, since unrelated levels can fit so small an energy by chance.", "Without the coupling, the conduction edge isn't a threefold level that lies clear of the other bands, so it gets no split-off energy.", "Spins at the valence edge: the band's two branches lie within 1 meV of each other. Near the zone-boundary point k = (0, 1, 0) they have no splitting that is linear in k, or one with a coefficient under 0.05 eV Å. The fit gives about 0.014, which is too small to be resolved here.", "Spins at the conduction edge: the band's two branches lie within 1 meV of each other. Near Γ they have no splitting that is linear in k, or one with a coefficient under 0.05 eV Å. The fit gives about 0.031, which is too small to be resolved here."]}, "run_times": {"this_property": ["r²SCAN+SOC single point with band energies (13 atoms, 32 k-points, with a search for the band edges over many further k-points): 30 s on 16 vCPUs (AMD EPYC)."]}}